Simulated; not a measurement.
{"material": "amorphous SiO₂/largely crystalline HfO₂ with an oxide layer of 75% Ge and 25% Ba", "family": "dipole layers between amorphous silica and largely crystalline hafnia", "design": {"dopant": "Ba", "codopant": "Ge", "share": 75}, "added_cations_1e14_per_cm2": {"Ba": 1.81, "Ge": 5.44}, "method": "Learned potentials made this structure. NEP89 quenched the two films, and PET-MAD relaxed them, and then, with every mass set to 25 u, melted the middle of the stack at 5000 K, held it at 3200 K for 4.5 ps, cooled it to 1400 K in 9 ps and then to 100 K, and relaxed it. r²SCAN at 500 eV (PAW, Γ point, dipole correction) then relaxed it for up to 12 steps, towards 0.12 eV/Å. Atoms tagged 0 stayed where the potentials put them, and those tagged 2 moved as one body. The undoped stacks' and crystalline oxides' values were calculated beforehand in the DFT code, with the same PAW files. A threshold shift is the vacuum step of a blank, which is the same stack with a layer of HfO₂, less this stack's.", "check_against_measurements": "This method missed its check: for six elements, differences between mean shifts were 0.32 V off, where 0.25 was allowed and predicting no change gives 0.44. That supports a large change's direction, and not its size. The other quantities are unchecked. No measured shift was compared for Ba. No measured shift was compared for Ge.", "limits": "There is no silicon channel, gate metal or fixed charge, and the layer was put at the interface by hand. The potentials have no explicit long-range electrostatics. PET-MAD's energies favour large dipoles more than r²SCAN's do, so it probably exaggerates differences between layers. The slab's free faces can set its gap. The melt's height is fixed by an assumed volume for each oxide, which the added thickness mostly repeats.", "note": "This is one small glass. Its step scatters from glass to glass by 0.6 to 1.2 V, depending on the layer, so only the mean of many is a prediction. A state's shares are as the DFT code divides it among the atoms, and another division would give other shares.", "zero_of_the_shifts": "The blank only adds HfO₂ to HfO₂, which should shift nothing, yet its vacuum step lies 0.26 ± 0.05 V from that of the stack with no layer, for an unknown cause. So the zero of these shifts is unsure by about that much, and those from the blank were mostly more negative than the measured ones.", "threshold_shift_of_all_cells_V": {"mean": -0.513, "standard_error": 0.077, "cells": 126, "mean_from_the_stack_with_no_layer": -0.243}, "r2SCAN": {"vacuum_step_hafnia_less_silica_eV": 0.346, "slab_gap_eV": 3.489, "highest_filled_state_shares": {"O": 0.95, "Si": 0.01, "Hf": 0.03, "Ba": 0.01, "Ge": 0.01}, "lowest_empty_state_shares": {"O": 0.68, "Si": 0.29, "Hf": 0.0, "Ba": 0.02, "Ge": 0.01}, "threshold_shift_V": -2.006, "largest_force_left_eV_per_angstrom": 1.434, "dopants": {"Ba": {"effective_coordination_number": 5.68, "oxygen_bond_angstrom": 2.705, "share_of_its_oxygens_on_Si": 0.54, "share_of_its_oxygens_on_Hf": 0.46}, "Ge": {"effective_coordination_number": 4.3, "oxygen_bond_angstrom": 1.787, "share_of_its_oxygens_on_Si": 0.3, "share_of_its_oxygens_on_Hf": 0.57}}, "Si_O_Si_bridges": 43, "oxygens_on_one_Si": 9, "O_O_bonds": 0}, "structure_from_the_learned_potentials": {"cell_angstrom": [10.5, 10.5, 29.0], "elements": "O O O O O O Si O O O O Si O Si O O O O O O Si Si O O O Si O O Si Si O O Si O O O Si Si O O O Si O Si O Si O O O O O Si Si Si O O Si Si O Si O Si O Si O O O Si O O O Si O Hf Hf O O Hf O Hf Hf O O Hf O O Hf O O O O O Hf Hf Hf O O O O O O Hf O Hf O O O Hf O Hf O Hf Hf Hf O O Hf O O O O O O Hf O O O O O O O O Hf O O O Hf Hf O O Hf Hf O O O O Ba Ge O O O O O O O Ge O Ba O Ge Ge O O O Ge Ge", "tags": "0111001010010010101010111001010000101100101101000110011100100100110111011222112211222222211111112221222212221112211111212111122211211221212221111111111111111111111111", "positions_angstrom": [[5.513, 0.102, 5.393], [9.631, 0.542, 9.561], [10.375, 6.48, 11.946], [5.894, 7.059, 10.452], [1.048, 9.253, 6.157], [4.401, 6.578, 8.281], [4.307, 3.713, 9.451], [0.268, 1.223, 5.352], [5.911, 1.18, 12.678], [9.171, 1.807, 7.338], [7.974, 6.078, 5.224], [5.91, 1.503, 14.327], [6.774, 4.021, 6.202], [9.333, 6.546, 7.966], [8.141, 0.635, 11.66], [2.059, 8.61, 8.47], [9.473, 8.889, 11.034], [5.366, 3.629, 8.284], [9.297, 6.643, 9.58], [2.837, 3.448, 8.844], [5.034, 7.74, 9.248], [8.251, 4.642, 6.002], [6.625, 2.998, 14.401], [7.914, 6.934, 11.884], [5.739, 8.07, 15.928], [6.03, 10.327, 8.407], [4.247, 4.987, 6.239], [6.214, 0.311, 9.962], [10.263, 1.562, 8.49], [2.421, 8.718, 10.016], [8.074, 7.434, 7.411], [4.642, 2.486, 5.985], [9.298, 1.867, 5.718], [9.106, 3.44, 5.28], [0.127, 0.594, 12.08], [2.879, 0.58, 5.892], [6.592, 0.205, 11.565], [1.403, 6.099, 11.557], [4.71, 0.629, 7.866], [7.489, 8.835, 5.297], [4.386, 1.445, 14.842], [4.408, 0.924, 6.276], [1.88, 7.369, 10.696], [1.766, 0.674, 11.816], [7.22, 0.104, 7.354], [5.461, 6.86, 14.917], [5.75, 8.758, 8.17], [9.016, 5.047, 7.392], [2.831, 7.26, 6.336], [2.032, 2.151, 11.083], [1.904, 10.106, 10.568], [1.318, 0.357, 6.272], [1.547, 7.996, 7.063], [1.616, 3.286, 10.022], [2.327, 5.974, 12.84], [1.445, 4.749, 10.669], [7.268, 7.373, 5.977], [4.265, 6.544, 6.659], [6.398, 9.175, 11.994], [5.257, 3.793, 6.671], [1.049, 0.831, 7.809], [6.41, 7.581, 11.93], [5.643, 7.14, 6.017], [7.098, 10.354, 5.742], [4.799, 3.945, 10.876], [4.03, 8.672, 10.093], [0.276, 7.023, 7.345], [9.519, 0.02, 11.08], [5.709, 7.038, 13.265], [0.253, 2.919, 9.23], [8.124, 0.929, 5.08], [9.29, 7.288, 11.079], [0.341, 2.635, 18.226], [0.442, 1.901, 23.489], [0.443, 7.156, 23.488], [5.696, 3.054, 23.911], [2.942, 2.636, 16.958], [9.006, 3.327, 18.588], [9.197, 8.306, 23.912], [9.194, 9.741, 22.384], [0.513, 0.856, 19.624], [9.261, 10.006, 20.002], [2.188, 8.304, 23.914], [7.442, 7.157, 23.493], [7.442, 0.652, 21.903], [3.942, 0.652, 21.901], [2.193, 4.49, 22.391], [5.693, 8.305, 23.92], [9.193, 5.863, 23.861], [5.603, 4.71, 20.301], [5.544, 2.043, 19.354], [2.222, 7.328, 20.08], [5.575, 8.331, 17.939], [2.239, 8.712, 18.47], [7.508, 0.552, 19.674], [7.99, 1.568, 17.768], [7.446, 3.378, 22.096], [3.943, 5.903, 21.906], [0.446, 5.894, 21.908], [1.068, 10.414, 18.011], [0.444, 3.369, 22.099], [3.942, 7.154, 23.492], [5.69, 0.614, 23.858], [2.192, 9.739, 22.382], [5.712, 3.294, 16.877], [0.443, 8.618, 22.089], [2.196, 5.861, 23.862], [5.694, 4.494, 22.387], [3.677, 4.048, 14.421], [4.01, 0.664, 19.784], [0.944, 5.395, 18.018], [5.692, 9.742, 22.388], [9.197, 4.492, 22.39], [7.313, 6.095, 19.773], [5.634, 7.273, 19.86], [7.261, 7.07, 17.962], [2.137, 3.593, 18.506], [5.717, 10.161, 20.351], [2.191, 3.051, 23.919], [4.051, 9.88, 18.235], [3.943, 3.377, 22.102], [9.358, 4.718, 20.083], [9.444, 3.837, 13.342], [3.885, 6.15, 19.806], [2.396, 2.017, 19.721], [9.192, 0.611, 23.856], [3.944, 8.625, 22.103], [0.442, 0.645, 21.904], [3.858, 6.624, 15.065], [9.038, 1.995, 20.015], [7.442, 5.904, 21.908], [2.109, 4.772, 20.254], [8.888, 8.305, 18.017], [9.193, 3.053, 23.916], [5.691, 5.863, 23.86], [3.8, 7.313, 18.109], [7.443, 1.908, 23.485], [0.395, 6.324, 19.87], [7.442, 8.626, 22.102], [2.192, 0.609, 23.855], [3.942, 1.904, 23.487], [10.173, 3.375, 14.97], [2.205, 10.014, 20.25], [1.757, 7.967, 16.463], [0.341, 7.931, 18.601], [2.516, 0.266, 13.107], [7.318, 4.052, 12.125], [8.265, 0.669, 16.245], [8.973, 7.211, 19.912], [8.624, 3.946, 16.328], [7.227, 4.399, 18.556], [9.443, 1.543, 15.274], [9.1, 9.674, 16.474], [9.527, 6.928, 16.572], [6.817, 0.504, 15.225], [6.9, 4.04, 15.873], [6.453, 5.588, 15.212], [1.039, 10.266, 15.2], [1.172, 5.33, 15.347], [5.566, 3.669, 18.663], [0.706, 6.594, 16.663], [7.173, 9.608, 18.286], [4.014, 4.565, 18.442], [1.472, 2.443, 14.716], [2.719, 5.494, 14.451], [3.137, 2.602, 15.249]]}, "structure_after_r2SCAN": {"cell_angstrom": [10.5, 10.5, 29.0], "elements": "O O O O O O Si O O O O Si O Si O O O O O O Si Si O O O Si O O Si Si O O Si O O O Si Si O O O Si O Si O Si O O O O O Si Si Si O O Si Si O Si O Si O Si O O O Si O O O Si O Hf Hf O O Hf O Hf Hf O O Hf O O Hf O O O O O Hf Hf Hf O O O O O O Hf O Hf O O O Hf O Hf O Hf Hf Hf O O Hf O O O O O O Hf O O O O O O O O Hf O O O Hf Hf O O Hf Hf O O O O Ba Ge O O O O O O O Ge O Ba O Ge Ge O O O Ge Ge", "tags": "0111001010010010101010111001010000101100101101000110011100100100110111011222112211222222211111112221222212221112211111212111122211211221212221111111111111111111111111", "positions_angstrom": [[5.513, 0.102, 5.393], [9.65, 0.606, 9.618], [10.432, 6.481, 11.985], [5.997, 6.987, 10.349], [1.048, 9.253, 6.157], [4.401, 6.578, 8.281], [4.284, 3.802, 9.43], [0.268, 1.223, 5.352], [5.869, 1.111, 12.453], [9.171, 1.807, 7.338], [7.974, 6.078, 5.224], [5.964, 1.228, 14.127], [6.774, 4.021, 6.202], [9.333, 6.546, 7.966], [8.185, 0.27, 11.744], [2.059, 8.61, 8.47], [9.626, 8.787, 10.833], [5.366, 3.629, 8.284], [9.31, 6.526, 9.575], [2.837, 3.448, 8.844], [5.08, 7.71, 9.237], [8.251, 4.642, 6.002], [6.8, 2.632, 14.23], [7.968, 6.989, 11.876], [5.62, 7.617, 15.635], [6.03, 10.327, 8.407], [4.247, 4.987, 6.239], [6.306, 0.235, 9.934], [10.263, 1.562, 8.49], [2.472, 8.772, 10.0], [8.074, 7.434, 7.411], [4.642, 2.486, 5.985], [9.298, 1.867, 5.718], [9.106, 3.44, 5.28], [0.255, 0.366, 12.052], [2.879, 0.58, 5.892], [6.612, 0.031, 11.531], [1.448, 6.171, 11.507], [4.71, 0.629, 7.866], [7.489, 8.835, 5.297], [4.497, 1.136, 14.741], [4.408, 0.924, 6.276], [1.791, 7.516, 10.704], [1.842, 0.792, 11.749], [7.22, 0.104, 7.354], [5.487, 6.337, 14.716], [5.75, 8.758, 8.17], [9.016, 5.047, 7.392], [2.831, 7.26, 6.336], [1.9, 2.266, 11.035], [2.124, 10.223, 10.524], [1.318, 0.357, 6.272], [1.547, 7.996, 7.063], [1.562, 3.384, 9.951], [2.539, 6.093, 12.672], [1.438, 4.874, 10.532], [7.268, 7.373, 5.977], [4.265, 6.544, 6.659], [6.22, 9.04, 11.992], [5.257, 3.793, 6.671], [1.049, 0.831, 7.809], [6.407, 7.459, 11.877], [5.643, 7.14, 6.017], [7.098, 10.354, 5.742], [4.712, 4.126, 10.85], [4.065, 8.588, 10.107], [0.276, 7.023, 7.345], [9.585, -0.107, 11.066], [5.681, 6.651, 13.063], [0.242, 2.981, 9.114], [8.124, 0.929, 5.08], [9.344, 7.218, 11.056], [0.355, 2.048, 17.785], [0.458, 1.364, 22.931], [0.458, 6.619, 22.929], [5.711, 2.518, 23.353], [2.628, 2.615, 15.988], [9.072, 2.825, 18.107], [9.212, 7.769, 23.354], [9.209, 9.204, 21.825], [0.542, 0.322, 19.072], [9.312, 9.501, 19.415], [2.203, 7.767, 23.355], [7.458, 6.621, 22.934], [7.458, 0.115, 21.345], [3.958, 0.115, 21.342], [2.208, 3.953, 21.832], [5.709, 7.768, 23.362], [9.209, 5.327, 23.303], [5.697, 4.163, 19.754], [5.63, 1.485, 18.892], [2.216, 6.809, 19.549], [5.596, 7.928, 17.65], [2.256, 8.166, 17.926], [7.531, 0.068, 19.14], [8.001, 1.127, 17.273], [7.462, 2.841, 21.538], [3.958, 5.366, 21.347], [0.461, 5.358, 21.35], [1.066, 9.868, 17.448], [0.46, 2.832, 21.54], [3.958, 6.617, 22.934], [5.705, 0.077, 23.299], [2.207, 9.202, 21.824], [5.678, 2.813, 16.45], [0.458, 8.082, 21.531], [2.211, 5.325, 23.304], [5.71, 3.958, 21.828], [3.412, 3.455, 13.367], [4.029, 0.137, 19.247], [0.861, 4.844, 17.435], [5.708, 9.206, 21.83], [9.212, 3.956, 21.831], [7.373, 5.597, 19.236], [5.655, 6.718, 19.4], [7.28, 6.63, 17.483], [2.142, 3.1, 17.826], [5.738, 9.515, 19.729], [2.206, 2.514, 23.36], [4.014, 9.403, 17.677], [3.959, 2.84, 21.543], [9.322, 4.226, 19.572], [9.364, 3.53, 12.784], [3.876, 5.608, 19.276], [2.534, 1.486, 18.974], [9.207, 0.074, 23.298], [3.959, 8.089, 21.545], [0.458, 0.108, 21.346], [4.035, 5.637, 14.95], [9.012, 1.501, 19.536], [7.457, 5.367, 21.35], [2.066, 4.251, 19.665], [8.917, 7.824, 17.463], [9.209, 2.516, 23.358], [5.706, 5.326, 23.302], [3.84, 6.818, 17.652], [7.459, 1.371, 22.927], [0.421, 5.795, 19.32], [7.458, 8.089, 21.543], [2.207, 0.072, 23.296], [3.957, 1.367, 22.928], [10.079, 2.99, 14.405], [2.212, 9.5, 19.692], [1.822, 7.399, 15.898], [0.375, 7.358, 17.989], [2.803, 0.612, 12.998], [7.041, 4.146, 12.203], [8.278, 0.216, 15.769], [9.02, 6.722, 19.37], [8.782, 3.537, 15.964], [7.252, 3.953, 17.903], [9.41, 1.124, 14.795], [9.143, 9.226, 15.935], [9.526, 6.518, 15.948], [6.829, 0.027, 14.787], [7.018, 3.669, 15.735], [6.651, 5.181, 14.893], [0.928, 9.787, 14.835], [1.116, 4.83, 14.755], [5.596, 3.125, 18.214], [0.684, 6.083, 16.09], [7.258, 9.172, 17.697], [4.02, 3.981, 18.001], [1.219, 2.0, 13.977], [2.753, 4.95, 14.013], [2.956, 2.014, 14.309]]}, "run_times": ["melt and quench of 2 cells with the learned potential PET-MAD, 64 runs (166 atoms): 2,185 to 6,612 s each on 4 vCPUs (AMD EPYC, Intel Xeon).", "r²SCAN relaxation, 128 runs (166 atoms): 106 to 1,053 s each on 16 vCPUs (AMD EPYC, Intel Xeon).", "HSE06 single point, 4 runs (166 atoms): 388 to 528 s each on 16 vCPUs (AMD EPYC)."]}